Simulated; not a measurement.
{"formula": "Ta4NiGe", "space_group": "I422", "property": "relaxed structure and formation energy", "method": {"name": "r²SCAN", "program": "dft", "known_error": "On alloys and other crystals with few anions or none in our tests, it missed measured formation enthalpies by 0.05 eV per atom and volumes by 1.5% on average. Its competing phases and elements may have used any of our builds. Put on one zero, their energies agreed within 0.13 meV per atom in nine of ten, but about one magnetic run in fifty ended in another state."}, "notes": ["A learned potential took the relaxation's first steps, and DFT finished it. No distortion of lower symmetry was looked for, except any that an order of spins or orbitals brings, so the crystal may be unstable against one.", "The values with spin–orbit coupling rest on a further run, with no atom moved. All the others leave it out.", "The hull is built from a list of measured and predicted phases of these elements, in the same method. Most of those were relaxed by a learned potential and then loosely by DFT, which in a few left the potential's cell as it was.", "In our tests the cohesive energies of 22 transition metals missed by 0.4 eV per atom on average, and a compound carries its elements' errors in proportion.", "The states at the Fermi level are averaged over about 0.1 eV.", "The formation energy is relative to bcc Ta, ferromagnetic fcc Ni and diamond Ge."], "values": {"formation_energy_eV_per_atom": -0.369, "energy_above_hull_meV_per_atom": 0, "cohesive_energy_eV_per_atom": 7.09, "band_gap_eV": 0.0, "states_at_fermi_level_per_eV_per_atom": 0.47, "unenhanced_sommerfeld_coefficient_mJ_per_K2_per_mol_of_atoms": 1.11, "density_g_per_cm3": 14.7, "volume_Å3_per_atom": 16.1, "magnetic_order": "none", "formation_energy_with_spin_orbit_eV_per_atom": -0.377, "band_gap_with_spin_orbit_eV": 0.0, "states_at_fermi_level_with_spin_orbit_per_eV_per_atom": 0.49, "dimensions_of_bonding": 3, "is_polar": false, "nearest_neighbours_Å": {"Ni–Ge": 2.5, "Ta–Ni": 2.66}, "neighbours": {"Ta": "2 Ni at 2.66 Å, 2 Ge at 2.66 Å and 11 Ta at 2.77 to 3.31 Å", "Ni": "2 Ge at 2.50 Å and 8 Ta at 2.66 Å", "Ge": "2 Ni at 2.50 Å and 8 Ta at 2.66 Å"}, "lowest_mixture_of_other_formulas": [{"formula": "Ta8NiGe3", "space_group": "P4/nnc", "share_of_atoms": 0.667, "formation_energy_eV_per_atom": -0.39, "structure_is_from": "our own calculations"}, {"formula": "Ta2Ni", "space_group": "I4/mcm", "share_of_atoms": 0.333, "formation_energy_eV_per_atom": -0.253, "structure_is_from": "the Materials Project"}], "energy_above_that_mixture_meV_per_atom": -24}, "structure": {"cell": {"a": 6.216, "c": 4.998}, "sites": [["Ta", "8j", 0.3423, 0.8423, 0.25], ["Ni", "2a", 0, 0, 0], ["Ge", "2b", 0, 0, 0.5]], "relaxed_in": "r²SCAN", "before_relaxation": {"source": "a guess, made by putting other elements into another crystal's structure, and relaxing or resizing it with learned potentials", "space_group": "I422", "cell": {"a": 6.237, "c": 4.963}, "sites": [["Ta", "8j", 0.3421, 0.8421, 0.25], ["Ni", "2a", 0, 0, 0], ["Ge", "2b", 0, 0, 0.5]]}}, "notes_on_the_results": {"notes": ["Learned potentials relaxed some other structures of this formula and put them higher, and DFT didn't calculate them, so one may still be lower. The nearest is in space group P4/mcc, and is estimated to lie about 55 meV per atom higher.", "The relaxed crystal is itself among the listed phases, one built by analogy with a form of Ta₄CoNi.", "No lower state came from starting with parallel or opposed spins."]}, "run_times": {"relaxation_and_ground_state": ["The learned potential PET-OMat, first guess at the structure, which DFT may not use (6 atoms): 10 s on 4 vCPUs (Intel Xeon).", "r²SCAN single point, 10 runs: from 8 s (6 atoms, 7×7×7 k-mesh, light settings) to 51 s (12 atoms, 160 k-points, spin-polarised, light settings) on 4 vCPUs (AMD EPYC), summing to 3.0 min.", "r²SCAN single point (12 atoms, 180 k-points, spin-polarised, light settings): 17 s on 16 vCPUs (AMD EPYC).", "r²SCAN relaxation (6 atoms, 360 k-points, 5 steps): 15 s on 4 vCPUs (AMD EPYC).", "r²SCAN single point with band energies (6 atoms, 8×8×8 k-mesh, bands at 216 k-points): 23 s on 4 vCPUs (AMD EPYC).", "r²SCAN single point with density of states (6 atoms, 6×6×6 k-mesh, 12×12×12 k-mesh for the density of states): 17 s on 4 vCPUs (AMD EPYC).", "r²SCAN+SOC single point with density of states (6 atoms, 6×6×6 k-mesh, 12×12×12 k-mesh for the density of states): 16 s on 16 vCPUs (AMD EPYC).", "Together these used 25 vCPU-minutes."]}}